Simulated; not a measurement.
{"material": "amorphous ZnSnO₃", "defect": "interstitial F", "method": "These results are calculated by density functional theory, in the hybrid HSE06 unless a key names another functional. The film is modelled by 6 periodic cells, with no surface, which were chosen from 8 for a low energy and a wide gap. First the learned potential PET-MAD-S 1.6 quenched them from the melt at about 60 K/ps, with springs to keep hot anions from pairing. r²SCAN then aged each by keeping whichever of over 100 local disturbances lowered it, and r²SCAN+rVV10 relaxed it to zero stress. Plain r²SCAN then relaxed its atoms once more. Each site is a random hollow of a cell. The film only relaxes about the defect, and isn't melted or annealed with it, so an impurity that was there during growth may be bonded otherwise. The search can move the defect by a bond or more, and to another place at each charge. Our plane-wave PAW DFT code relaxed each charge at fixed volume and spin, first in r²SCAN (500 eV) from distorted starts and from the neighbouring charges' structures, and then in HSE06 (450 eV) from the best of those, at the k-point (¼, ¼, ¼), with Γ too for the band edges. Spin–orbit coupling and zero-point motion are left out. Charged cells have Kumagai and Oba's correction, and vertical levels that of Gake et al., both in our own code, with the film's dielectric constants from perturbation theory in r²SCAN, at Γ in one to three of its cells.", "known_error": "In our tests, mostly on vacancies, H and main-group guests in oxides and nitrides, a site's thermodynamic level in HSE06 moved by 0.05 eV in VASP at the same structures (root mean square), by 0.2 in a cell four times as large, and by 0.2 with 60% more starts, which moved a mean of six sites by 0.1. Most hardly moved, and a few by 1 eV or more. Those starts moved HSE06's vertical levels by 0.4 eV, and formation energies in both HSE06 and r²SCAN by 0.2, apart from two sites in Si₃N₄. Where we compared them, HSE06's gaps of such cells lay from about 1.5 eV under measured ones (SiO₂ and AlN) to about 1 over (Nb₂O₅), so whether a level near an edge is in a real film's gap isn't settled.", "check_against_measurements": "In HSE06, eleven vertical levels in amorphous oxides were 0.9 eV from measured absorption, photoemission and detrapping energies (root mean square), which misses our bar of 0.6, though an absorption also has the attraction that these leave out. The error in a change was 1.2 eV, against 2.1 for predicting none. HSE06's thermodynamic levels in two silicate glasses failed against redox potentials in melts: under 80% of pairs were in order, and changes were worse than predicting none. A melt compensates each charge and these cells don't, and the errors follow the defect's charge, by about 1 eV for each unit.", "definitions": "A level is the Fermi level at which two relaxed charges are equal in energy, whatever barrier lies between them. A vertical level keeps the atoms of its first charge, and has no attraction between electron and hole. Each method's edges are its own highest filled and lowest empty levels of the same cell with nothing added. They can be tail states, and they and the film's own traps can lie on the miscoordinated atoms that a fast quench leaves. U is the level at which a charge gains an electron less that at which it loses one. It is given only at sites where every carrier is on or beside the defect, so its mean needn't be the difference of the mean levels. A carrier counts as spread if under about half of it lies in a sphere of 15 atoms' volume. So small a cell can't hold a shallow, hydrogen-like state. A state with no unpaired electron is spin-restricted. Each method has its own state of each charge, which is the lowest that it found, except that one with a spread carrier has to be 0.7 eV lower to count, and one with a carrier trapped elsewhere 0.5 eV. Charges that weren't tried can be lower, as the film itself can trap further carriers. A bond is any contact within 0.45 Å of the covalent radii's sum that no third atom bridges at over 80°. Formation energies have the Fermi level at the method's own valence edge, and exchange atoms with F₂ molecules. They leave out what the glass itself gained, where undoing the defect shows a gain. An atom's spin or share is that in its Voronoi cell.", "charges_tried": ["0", "−1"], "site": "3 of 6", "place_angstrom": [4.78, 9.13, 5.83], "the_host_cells_atoms_by_number_of_bonds_in_r2scan": {"O": {"2": 1, "3": 41, "4": 21}, "Sn": {"5": 8, "6": 13}, "Zn": {"3": 1, "4": 14, "5": 4, "6": 2}}, "structure_before_relaxing_made_from_the_r2scan_host": {"lattice_angstrom": [[10.747, 0.144, -0.182], [0.147, 10.526, 0.049], [-0.184, 0.046, 11.18]], "positions_angstrom": {"O1": [6.82, 2.32, 3.03], "O2": [4.35, 3.52, 1.99], "O3": [1.56, 0.94, 6.04], "O4": [7.08, 4.97, 2.16], "O5": [7.14, 5.18, 10.19], "O6": [6.42, 7.55, 11.11], "O7": [0.71, 6.9, 3.34], "O8": [3.23, 8.12, 7.2], "O9": [0.74, 7.63, 8.94], "O10": [10.51, 2.65, 7.23], "O11": [6.97, 9.9, 4.93], "O12": [10.38, 9.88, 4.13], "O13": [8.14, 3.71, 7.45], "O14": [9.22, 7.09, 1.08], "O15": [3.57, 2.72, 4.44], "O16": [8.65, 7.45, 4.79], "O17": [3.98, 8.42, 2.37], "O18": [5.56, 3.56, 8.51], "O19": [9.0, 10.28, 1.5], "O20": [3.34, 8.8, 10.35], "O21": [5.9, 2.5, 5.88], "O22": [1.92, 6.29, 5.55], "O23": [2.6, 9.15, 4.46], "O24": [1.3, 2.21, 9.91], "O25": [6.49, 4.95, 4.73], "O26": [5.84, 9.94, 0.78], "O27": [9.66, 2.1, 3.39], "O28": [3.05, 2.8, 7.58], "O29": [10.32, 4.84, 9.75], "O30": [8.89, 2.28, 9.84], "O31": [3.14, 5.52, 3.11], "O32": [10.57, 8.87, 6.55], "O33": [1.15, 9.35, 1.92], "O34": [1.94, 5.27, 8.32], "O35": [4.54, 6.24, 0.67], "O36": [6.33, 1.92, 11.17], "O37": [4.6, 0.31, 3.54], "O38": [4.3, 4.94, 6.59], "O39": [1.01, 3.81, 4.9], "O40": [1.94, 10.29, 8.63], "O41": [1.55, 3.63, 1.38], "O42": [9.92, 10.72, 8.69], "O43": [3.38, 4.0, 10.57], "O44": [7.91, 9.71, 10.26], "O45": [10.13, 5.88, 6.5], "O46": [10.47, 9.08, 10.67], "O47": [4.6, 10.59, 6.8], "O48": [6.67, 6.29, 7.18], "O49": [10.79, 1.36, 0.62], "O50": [6.79, 7.93, 2.67], "O51": [8.1, 8.82, 7.16], "O52": [8.65, 0.95, 5.89], "O53": [4.24, 0.82, 9.42], "O54": [1.63, 6.42, 0.53], "O55": [9.17, 5.02, 3.72], "O56": [5.76, 8.98, 8.79], "O57": [9.34, 3.94, 0.85], "O58": [4.66, 6.38, 8.94], "O59": [1.47, 1.1, 3.34], "O60": [4.83, 7.46, 4.8], "O61": [6.83, 0.99, 8.24], "O62": [3.39, 1.13, 1.27], "O63": [8.62, 7.1, 9.06], "Sn64": [8.69, 1.75, 7.75], "Sn65": [4.8, 8.21, 0.55], "Sn66": [8.45, 3.46, 2.54], "Sn67": [10.47, 0.45, 2.45], "Sn68": [0.3, 7.62, 1.49], "Sn69": [7.52, 6.29, 3.62], "Sn70": [10.86, 5.73, 4.62], "Sn71": [1.47, 1.63, 7.98], "Sn72": [6.08, 0.25, 10.08], "Sn73": [10.66, 3.22, 10.93], "Sn74": [2.84, 7.24, 4.0], "Sn75": [9.73, 8.71, 8.5], "Sn76": [3.09, 5.03, 1.15], "Sn77": [2.69, 2.49, 2.64], "Sn78": [3.8, 9.54, 8.42], "Sn79": [9.28, 0.36, 10.7], "Sn80": [6.56, 6.97, 9.16], "Sn81": [8.96, 9.43, 5.39], "Sn82": [5.5, 9.03, 3.79], "Sn83": [6.33, 4.29, 6.68], "Sn84": [3.76, 4.58, 8.67], "Zn85": [6.49, 9.94, 7.06], "Zn86": [1.63, 7.0, 7.34], "Zn87": [8.45, 6.78, 6.69], "Zn88": [1.22, 9.57, 5.7], "Zn89": [3.29, 12.52, 10.73], "Zn90": [3.48, 0.83, 5.2], "Zn91": [1.49, 9.11, 10.17], "Zn92": [2.88, 10.1, 2.59], "Zn93": [0.2, 2.08, 5.11], "Zn94": [7.9, 8.67, 1.0], "Zn95": [4.91, 1.86, 7.58], "Zn96": [9.08, 5.74, -0.34], "Zn97": [4.62, 6.89, 6.7], "Zn98": [2.78, 4.05, 5.71], "Zn99": [1.08, 5.97, 9.87], "Zn100": [5.31, 3.67, 3.74], "Zn101": [6.99, 3.27, 9.94], "Zn102": [7.03, 1.41, 4.76], "Zn103": [5.46, 1.4, 1.66], "Zn104": [10.04, 4.49, 7.8], "Zn105": [6.26, 5.5, 0.57], "F106": [4.78, 9.13, 5.83]}}, "gap_in_hse06_ev": 2.51, "gap_in_r2scan_ev": 1.28, "levels": [{"charges": "0/−1", "above_valence_edge_in_hse06_ev": 1.07, "below_conduction_edge_in_hse06_ev": 1.44, "above_valence_edge_in_r2scan_ev": 0.26, "notes_on_hse06": ["Here a carrier lies mainly on the film's atoms beyond the defect's first neighbours at charge 0, in a trap that the film has anyway or that the defect made."]}], "states_in_hse06": [{"charge": "0", "unpaired_electrons": 1, "carriers": "some trapped elsewhere in the film", "lowest_of_the_charges_tried_at_fermi_levels": "below 1.07 eV", "formation_energy_in_hse06_ev": -0.97, "formation_energy_in_r2scan_ev": -1.36, "bonds_of_the_added_F": "Zn at 2.01, Sn at 2.09, Zn at 2.14 Å", "atoms_with_most_spin": [{"atom": "O31", "spin": 0.74, "from_the_added_atom_angstrom": 5.4, "bonds": "Sn at 2.06, Sn at 2.09 Å"}, {"atom": "O7", "spin": 0.17, "from_the_added_atom_angstrom": 6.1, "bonds": "Sn at 2.05, Sn at 2.12, Sn at 2.17 Å"}, {"atom": "O2", "spin": 0.12, "from_the_added_atom_angstrom": 6.2, "bonds": "Sn at 2.02, Zn at 2.05, Sn at 2.07 Å"}], "other_minima": [{"uncorrected_energy_over_this_in_hse06_ev": 0.27, "unpaired_electrons": 1}], "unpaired_electrons_tried_in_either_method": [1], "starts": {"HSE06": 2, "r²SCAN": 13}, "largest_force_ev_per_angstrom": 0.017, "relaxed_positions_of_atoms_that_moved_over_0.15_angstrom": {"O2": [4.16, 3.92, 2.21], "O8": [3.38, 8.07, 7.23], "O11": [7.3, 9.98, 4.28], "O22": [1.79, 6.51, 5.48], "O23": [2.63, 9.3, 4.54], "O31": [2.58, 5.6, 2.96], "O35": [4.47, 6.28, 0.86], "O52": [8.53, 0.88, 5.97], "O54": [1.56, 6.46, 0.4], "O58": [4.68, 6.35, 9.16], "O60": [4.6, 7.2, 4.45], "O62": [3.54, 1.32, 1.39], "Sn74": [2.69, 7.43, 3.91], "Sn76": [2.97, 5.07, 0.97], "Zn85": [6.53, 9.95, 7.24], "Zn93": [0.29, 2.13, 4.98], "Zn97": [4.69, 6.91, 6.42], "Zn98": [2.8, 3.92, 5.82], "Zn99": [0.95, 5.97, 9.75], "Zn103": [5.58, 1.22, 1.77], "F106": [5.92, 8.58, 5.89]}}, {"charge": "−1", "unpaired_electrons": 0, "lowest_of_the_charges_tried_at_fermi_levels": "above 1.07 eV", "formation_energy_in_hse06_ev": 0.1, "formation_energy_in_r2scan_ev": -1.1, "correction_included_in_hse06_ev": 0.06, "bonds_of_the_added_F": "Zn at 1.99, Sn at 2.11, Zn at 2.14 Å", "unpaired_electrons_tried_in_either_method": [0], "starts": {"HSE06": 1, "r²SCAN": 8}, "largest_force_ev_per_angstrom": 0.022, "relaxed_positions_of_atoms_that_moved_over_0.15_angstrom": {"O7": [0.57, 7.0, 3.37], "O11": [7.26, 9.99, 4.3], "O12": [10.43, 10.04, 4.18], "O31": [2.75, 5.49, 3.0], "O37": [4.58, 0.21, 3.69], "O47": [4.59, 10.69, 6.91], "O52": [8.52, 0.89, 5.97], "O58": [4.68, 6.36, 9.12], "O60": [4.66, 7.17, 4.48], "Sn74": [2.73, 7.23, 3.88], "Zn85": [6.53, 9.97, 7.25], "Zn93": [0.31, 2.06, 4.97], "Zn97": [4.69, 6.93, 6.45], "F106": [5.9, 8.62, 5.94]}}]}